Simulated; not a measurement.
{"formula": "Ta2O5", "space_group": "Pmma", "property": "surface energy and band edges", "of": {"face": "(2 1 1)", "terminations": ["half a plane of O, with half a plane of O at 0.16 Å, half a plane of O at 0.30 Å and O at 0.46 Å beneath it as cut", "half a plane of O, with half a plane of O at 0.16 Å, half a plane of O at 0.30 Å and O at 0.46 Å beneath it as cut"]}, "method": {"name": "r²SCAN on a slab, with HSE06 for the band edges that are marked so", "program": "dft", "known_error": "In our tests on ten faces, ionisation energies were on average 0.4 eV off in HSE06 and 0.8 in r²SCAN, and up to 1.1 and 1.7 too low (MgO), and seven faces' affinities 0.3 and 0.4 eV off on average, and up to 0.9 and 1.2; the surface energy is untested."}, "notes": ["The cut isn't flat, but goes round some atoms.", "The cut breaks 14.0 Ta–O (1.92 to 2.50 Å) bonds per nm², for the two new faces together.", "The slab's two sides end in the same planes, but their atoms may lie differently, so its energy and stress are their means, and any pair of numbers has one for each.", "The slab is bare and stoichiometric. A learned potential (PET-OMat) chose its cut and starting positions, from which r²SCAN relaxed it, with its middle held. A reconstruction may have been missed.", "The values leave out spin–orbit coupling.", "The remaining notes are on the crystal's structure and ground state.", "The gap in r²SCAN is typically 20 to 30% too narrow, by our tests."], "caution": "Some of these results are doubtful; see the notes after them.", "structure": {"cell": {"a": 7.337, "b": 3.841, "c": 6.178}, "sites": [["Ta", "2a", 0, 0, 0], ["Ta", "2e", 0.25, 0, 0.4677], ["O", "2b", 0, 0.5, 0], ["O", "2e", 0.25, 0, 0.1238], ["O", "2f", 0.25, 0.5, 0.4335], ["O", "4i", 0.0644, 0, 0.6871]], "relaxed_in": "r²SCAN", "starting_structure": "a calculated one from the Materials Project", "slab": {"atoms": 112, "thickness_A": 19.5, "surface_cell": {"a": 7.27, "b": 10.33, "gamma": 108.1}}}, "values": {"mean_surface_energy_J_per_m2": null, "ionisation_energy_eV": [8.64, 8.24], "electron_affinity_eV": [6.13, 5.73], "ionisation_energy_hse06_eV": [9.5, 9.04], "electron_affinity_hse06_eV": [6.0, 5.55], "mean_tensile_surface_stress_averaged_over_directions_N_per_m": 1.9, "outer_atoms_move_out_from_slab_middle_A": [{"O": -0.4}, {"O": -0.32}]}, "measured": ["Measured on Ta2O5 (phase not stated): electron affinity 3.3 eV."], "ground_state": {"method": "r²SCAN", "program": "dft", "energy_above_hull_meV_per_atom": 43, "magnetic_order": "none"}, "notes_on_the_results": {"notes": ["Relaxed in a learned potential, the crystal would itself distort in this face's cell. That may have lowered the surface energy by up to 0.17 J/m², so it isn't given as a value. The slab's free planes may have distorted too, so its other values are less sure.", "Relaxing forms new Ta–O bonds of 1.88 Å in place of severed ones.", "It moves O atoms by up to 3.0 Å, so the values are of a face that has rearranged, and may no longer end as it was cut.", "The surface energy isn't converged with thickness: a thinner slab gives 1.39 J/m².", "The surface stress isn't converged with thickness: a thinner slab gives 1.5 N/m.", "Another cut of this face, which the learned potential puts about as low or lower, wasn't calculated to the end or failed a check.", "The remaining notes are on the crystal's structure and ground state.", "The crystal lies 43 meV per atom above another structure of this formula, one built by analogy with a form of Nb₂O₅, in space group C2/c.", "Another structure of this formula, one from the Materials Project in space group C2/m, lies 29 meV per atom below the crystal."]}, "run_times": {"this_property": ["The learned potential PET-OMat, first guess at the structure, which DFT may not use (14 atoms): 14 s on 4 vCPUs (Intel Xeon).", "The learned potential PET-OMat, screening and relaxations of candidate slabs, 4 runs (at most 128 atoms): from 84 s (1 face) to 10 min (14 faces) on 16 vCPUs, summing to 16 min.", "r²SCAN single point, 19 runs: from 19 s (84 atoms, 4 k-points, cell with vacuum) to 7.5 min (112 atoms, 48 k-points, cell with vacuum) on 16 vCPUs (AMD EPYC), summing to 29 min.", "r²SCAN single point, 4 runs: from 10 s (14 atoms, 60 k-points) to 21 s (28 atoms, 54 k-points) on 4 vCPUs (AMD EPYC), summing to 53 s.", "r²SCAN relaxation in a fixed cell, 8 runs (cell with vacuum): from 42 s (84 atoms, 5 k-points, 8 steps) to 3.2 min (112 atoms, 6 k-points, 16 steps) on 16 vCPUs (AMD EPYC), summing to 14 min.", "r²SCAN single point with band energies, 4 runs (6 k-points, cell with vacuum): from 89 s (126 atoms, bands at 15 k-points) to 3.0 min (168 atoms, bands at 15 k-points) on 16 vCPUs (AMD EPYC), summing to 8.4 min.", "r²SCAN single point with band energies, 2 runs (14 atoms, bands at 1 k-point): 7 s (54 k-points) and 8 s (72 k-points) on 4 vCPUs (AMD EPYC).", "HSE06 single point with band energies (14 atoms, 72 k-points, bands at 1 k-point): 17 s on 16 vCPUs (AMD EPYC).", "HSE06 single point, 3 runs (4 k-points, cell with vacuum): from 88 s (70 atoms) to 6.5 min (112 atoms) on 16 vCPUs (AMD EPYC), summing to 12 min.", "Together these used 21 vCPU-hours.", "These runs were for 5 cuts of its faces together."]}}